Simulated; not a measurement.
{"formula": "BiPO4", "space_group": "P2_1/m", "property": "lattice thermal conductivity", "of": {"temperature_K": 300}, "method": {"name": "the phonons' Boltzmann equation with three-phonon, four-phonon and isotope scattering, and wave-like tunnelling between branches, on forces from r²SCAN", "program": "The DFT code, phono3py 4.13 and FourPhonon 1.3, with our own scripts for the force constants", "known_error": "In our test of r²SCAN near 300 K on 44 crystals that are bonded in three dimensions, it lay typically 13% above single crystals' measured values and 50% above polycrystals', and one in ten was off by a factor of 2."}, "notes": ["The conductivity is a mean over directions, for the perfect lattice as it is at 0 K, whether or not that survives to this temperature.", "The force constants were fitted to the forces in 118 randomly displaced supercells, with Born charges found by perturbation theory with r²SCAN.", "The strongest bonds set the cubic forces' share, which says little of a loosely held atom.", "The carriers' medians are weighted by the heat that each mode carries, and that of the free path needn't be the product of the other two. These medians follow whichever modes still carry the heat, so more scattering can raise them.", "Branches are counted from the lowest at each wavevector.", "The phonons' mesh has 693 wavevectors, and a listed mode's share of the heat is that of all its equivalent wavevectors together. The modes nearest Γ also stand for the longer waves that the mesh misses, so their shares, and those of the lowest frequencies, depend on the mesh.", "Tunnelling between branches is in the conductivity, and is left out of the shares of the heat and of the medians.", "The grains' walls are taken to scatter every phonon. The values by axis within one grain have the bulk crystal's tunnelling.", "An element's sites are numbered in the order in which the structure lists them.", "Wavevectors q are in the reciprocal axes of the conventional cell.", "The vibrations are calculated without spin–orbit coupling, which can shift them with such heavy atoms.", "The remaining notes are on the crystal's structure and ground state.", "With spin–orbit coupling a gap in r²SCAN is usually too narrow, so it needn't be nearer the real one than the gap without."], "structure": {"cell": {"a": 4.729, "b": 7.104, "c": 4.883, "beta": 96.69}, "sites": [["Bi", "2e", 0.1628, 0.25, 0.1396], ["P", "2e", 0.6934, 0.25, 0.6258], ["O", "2e", 0.3676, 0.25, 0.6048], ["O", "2e", 0.764, 0.25, 0.3238], ["O", "4f", 0.174, 0.5801, 0.2095]], "relaxed_in": "r²SCAN", "starting_structure": "a measured one from the Crystallography Open Database"}, "values": {"conductivity_W_per_m_K": 3.3, "conductivity_by_axis_W_per_m_K": {"a": 3.0, "b": 2.6, "c": 4.0}, "principal_conductivities_W_per_m_K": [2.5, 2.6, 4.6], "isotopically_pure_conductivity_W_per_m_K": 3.3, "conductivity_in_100_nm_grains_W_per_m_K": 2.5, "conductivity_by_axis_within_one_100_nm_grain_W_per_m_K": {"a": 2.3, "b": 2.1, "c": 3.0}, "frequency_below_which_heat_is_carried_in_100_nm_grains_cm-1": {"50%": 62, "90%": 336}, "percent_of_heat_by_the_lowest_three_branches_in_100_nm_grains": 56, "lattice_thermal_diffusivity_mm2_per_s": 1.6, "isochoric_heat_capacity_MJ_per_m3_K": 2.11, "heat_carriers": {"median_free_path_nm": 19, "median_speed_km_per_s": 2.3, "median_lifetime_ps": 7.7, "percent_of_heat_capacity_that_carries_half_the_heat": 1.4}, "frequency_below_which_heat_is_carried_cm-1": {"50%": 48, "90%": 257}, "percent_of_heat_by_frequency_cm-1": {"0 to 100": 75, "100 to 200": 11, "200 to 300": 6, "300 to 400": 2, "400 to 500": 1, "500 to 600": 2, "over 600": 3}, "percent_of_heat_by_branch": {"1": 28, "2": 21, "3": 16, "4": 4, "5": 5, "6": 3, "7 to 36": 22}, "modes_that_carry_the_most_heat": [{"branch": 3, "at": "q = (1/11, 0, 0)", "equivalent_wavevectors": 2, "frequency_cm-1": 28, "speed_km_per_s": 5.3, "lifetime_ps": 25, "percent_of_heat": 2.8}, {"branch": 1, "at": "q = (1/11, 0, 0)", "equivalent_wavevectors": 2, "frequency_cm-1": 13, "speed_km_per_s": 2.3, "lifetime_ps": 120, "percent_of_heat": 2.6}, {"branch": 2, "at": "q = (0, 1/7, 0)", "equivalent_wavevectors": 2, "frequency_cm-1": 19, "speed_km_per_s": 2.8, "lifetime_ps": 67, "percent_of_heat": 2.3}, {"branch": 1, "at": "q = (0, 0, 1/9)", "equivalent_wavevectors": 2, "frequency_cm-1": 20, "speed_km_per_s": 2.5, "lifetime_ps": 68, "percent_of_heat": 2.2}, {"branch": 1, "at": "q = (0, 1/7, 1/9)", "equivalent_wavevectors": 4, "frequency_cm-1": 24, "speed_km_per_s": 2.9, "lifetime_ps": 28, "percent_of_heat": 1.9}, {"branch": 3, "at": "q = (0, 0, 1/9)", "equivalent_wavevectors": 2, "frequency_cm-1": 35, "speed_km_per_s": 5.4, "lifetime_ps": 13, "percent_of_heat": 1.9}, {"branch": 1, "at": "q = (0, 1/7, 0)", "equivalent_wavevectors": 2, "frequency_cm-1": 10, "speed_km_per_s": 1.5, "lifetime_ps": 180, "percent_of_heat": 1.8}, {"branch": 2, "at": "q = (0, 0, 1/9)", "equivalent_wavevectors": 2, "frequency_cm-1": 21, "speed_km_per_s": 3.1, "lifetime_ps": 32, "percent_of_heat": 1.6}], "heat_capacity_weighted_anharmonic_linewidth_percent_of_frequency": 3.3, "cubic_forces_at_classical_thermal_displacements_percent_of_harmonic": 13, "four_phonon_percent_of_heat_carrying_phonons_scattering": 15, "tunnelling_percent_of_conductivity": 7}, "ground_state": {"method": "r²SCAN", "program": "dft", "energy_above_hull_meV_per_atom": 0, "magnetic_order": "none"}, "notes_on_the_results": {"notes": ["The direction of the lowest principal value lies 28° from a.", "The conductivity would be 20% higher without four-phonon scattering, and 1% lower in the relaxation-time approximation.", "Our own correction for the longest sound waves, which phono3py's mesh samples poorly, gives 12% of the conductivity.", "Tunnelling isn't calculated again for the mean values without four-phonon scattering, with one isotope of each element and in grains, but is held at 0.23 W/(m K).", "By the fitted force constants, the lowest optical mode at Γ is 51 cm⁻¹, with 70% of its kinetic energy on Bi, 20% on O and 10% on P; and the lowest mode of the waves that double the cell, at q = (0, 1/2, 0), is 34 cm⁻¹, with 69% of its kinetic energy on Bi, 21% on O (10% on O3) and 10% on P. Under 40 cm⁻¹ the fit can be off by tens of cm⁻¹, and can hide a weak instability.", "A separate calculation of its harmonic spectrum, by frozen waves, found no imaginary mode at its own wavevectors.", "The remaining notes are on the crystal's structure and ground state.", "Without spin–orbit coupling, a wide gap in r²SCAN of an oxide of Bi is typically within about 10% of the measured edge of absorption."]}, "run_times": {"this_property": ["Drawing of randomly displaced supercells: 1 s on 4 vCPUs (AMD EPYC).", "r²SCAN single point, 76 runs: from 9 s (48 atoms, 4 k-points) to 57 s (48 atoms, 2×2×2 k-mesh) on 4 vCPUs (AMD EPYC), summing to 23 min.", "r²SCAN single point, 46 runs (60 atoms): from 8 s (6 k-points) to 20 s (2×2×2 k-mesh) on 16 vCPUs, summing to 9.0 min.", "r²SCAN DFPT permittivity and Born charges with their ground state (12 atoms, 60 k-points, further k-points of its own for the field's response): 12 s on 16 vCPUs (AMD EPYC).", "phono3py and FourPhonon, phonon Boltzmann transport with three-phonon scattering and randomly sampled four-phonon processes, after a fit of force constants to given forces (12 atoms, 693 three-phonon q-points): 5.0 min on 16 vCPUs (AMD EPYC).", "Together these used 5.3 vCPU-hours."]}}